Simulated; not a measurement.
{"formula": "Rb2AgU2S6", "space_group": "C2/m", "property": "Bader charges", "method": {"name": "r²SCAN+rVV10, with Bader's analysis of the density", "program": "our DFT code", "known_error": "In our tests on over 100 crystals, our DFT code's and VASP's mean charges of an element differed by 0.01 e in the median, and by about 0.3 e at most, in perchlorates, where our DFT code's match a calculation with all the electrons."}, "notes": ["A Bader charge is not an oxidation state: in a salt it's usually smaller, and in an alloy it also counts how the atoms share the space.", "Our own script averages the atoms' charges, and gives any maximum of the density on a bond between two like atoms of a non-metal or metalloid to those atoms.", "The values leave out spin–orbit coupling.", "The remaining notes are on the crystal's structure and ground state.", "A partly filled 5f shell has several states in r²SCAN, and a calculation can end in one that is up to 0.1 eV per atom above the lowest, with another gap and another ranking of the magnetic orders.", "The ground state's moments on uranium are the spins alone, without the orbital moments that spin–orbit coupling brings. The real moments on uranium, and their order, may be quite different, or they may vanish.", "r²SCAN puts the filled 5f levels of uranium too high and the empty ones too low, so the real gap may be much wider than r²SCAN's.", "With spin–orbit coupling a gap in r²SCAN+rVV10 is usually too narrow, so it needn't be nearer the real one than the gap without.", "r²SCAN+rVV10 can choose the wrong magnetic order, or give one to a crystal that really has none."], "caution": "The crystal's structure or ground state is in some doubt; see the notes after the results.", "structure": {"cell": {"a": 6.804, "b": 12.046, "c": 7.993, "beta": 104.84}, "sites": [["Rb", "4g", 0, 0.1543, 0], ["Ag", "2c", 0, 0, 0.5], ["U", "4h", 0, 0.3349, 0.5], ["S", "4i", 0.2918, 0, 0.3119], ["S", "8j", 0.2356, 0.1807, 0.6914]], "relaxed_in": "r²SCAN+rVV10", "starting_structure": "a calculated one from the Alexandria database"}, "values": {"mean_charges_e": {"Rb": 0.83, "Ag": 0.5, "U": 2.16, "S": -1.08}, "mean_basin_volumes_Å3": {"Rb": 28.1, "Ag": 20.6, "U": 18.8, "S": 31.3}}, "ground_state": {"method": "r²SCAN+rVV10", "program": "our DFT code", "energy_above_hull_meV_per_atom": 42, "magnetic_order": "ferromagnetic", "kind_of_order_is_decided_in_this_method": false}, "notes_on_the_results": {"notes": ["The basins leave out 4% of the cell, where the density is under 0.001 electrons per bohr³.", "The remaining notes are on the crystal's structure and ground state.", "The magnetic order is undecided, since an order that lay near or below parallel spins in rougher runs has no final run on this structure.", "A distortion to a lower symmetry shifts atoms by up to 0.01 Å, which is averaged out in the structure that is given."]}, "run_times": {"this_property": ["Our DFT code, r²SCAN+rVV10 single point with Bader charges (22 atoms, 160 k-points, spin-polarised): 8.6 min on 16 vCPUs (Intel Xeon)."]}}